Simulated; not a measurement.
{"formula": "KCd2Zn2P3", "space_group": "R-3m", "property": "optical response and colour of a metal", "method": {"name": "r²SCAN", "program": "dft", "known_error": "In our tests on 21 metals, its reflectance near 633 nm missed the measured one by 4 percentage points in the median, but by 19 to 28 in copper, TiN and AuAl₂, and in an earlier test by 38 in VN."}, "notes": ["The spectrum is that of independent particles, without local fields or spin–orbit coupling. The free electrons' damping isn't calculated, but taken as 0.1 eV. The transitions between bands are smeared by 0.1 eV, and their lifetimes, which would smooth peaks and dips, are left out.", "A reflectance is a flat surface's at normal incidence, and the colour is that of its mirror reflection in daylight. They and ε are means over polarisations. The film is free-standing and has that mean ε, and the sunlight is AM1.5G. The sphere is far smaller than the wavelength, and a value for a range is a mean over photon energy. The dip is the lowest clear local minimum from 390 to 750 nm, and its place is only rough."], "caution": "Some of these results are doubtful; see the notes after them.", "values": {"unscreened_plasma_energy_of_free_electrons_eV": null, "polarisation_of_plasmon_and_onset": "none, as they are those of the mean ε", "lowest_plasmon_eV": null, "interband_onset_eV": null, "reflectance_percent": {"450 nm": 35, "550 nm": 32, "633 nm": 31, "650 nm": 31}, "permittivity_at_633_nm": {"ε1": 10, "ε2": 4.9}, "dip_in_reflectance": {"wavelength_nm": 620, "reflectance_percent": 31}, "interband_ε2": {"0.5 eV": 0.8, "0.75 eV": 0.61, "1 eV": 0.56, "1.25 eV": 1.3, "1.5 eV": 6.8, "2 eV": 4.7, "3 eV": 9.6, "5 eV": 10}, "colour_CIELAB": {"L*": 63, "a*": 0, "b*": -5, "C*": 5}, "sunlight_absorbed_by_an_opaque_piece_percent": 67, "daylight_through_a_10_nm_film_percent": 52, "width_of_hyperbolic_range_eV": 0.0, "absorption_of_a_small_sphere_in_water_um2_per_um3": {"400 to 700 nm": 5.3, "700 to 1350 nm": 1.8}, "mean_interband_ε2_from_800_to_2500_nm": 1.8}, "structure": {"cell": {"a": 4.295, "c": 33.701}, "sites": [["K", "3a", 0, 0, 0], ["Cd", "6c", 0, 0, 0.4144], ["Zn", "6c", 0, 0, 0.1963], ["P", "3b", 0, 0, 0.5], ["P", "6c", 0, 0, 0.2666]], "relaxed_in": "r²SCAN", "starting_structure": "a calculated one from the Open Quantum Materials Database"}, "ground_state": {"method": "r²SCAN", "program": "dft", "energy_above_hull_meV_per_atom": 67, "magnetic_order": "none"}, "notes_on_the_results": {"notes": ["In this method it is a semimetal, whose few free carriers depend on how the Fermi level is smeared. Their plasma energy comes out about 0.4 eV (0.5 across c and 0.1 along c), which is too rough to count as a value, and the plasmon gets none either.", "Up to 8 eV, the mean ε₂ of the transitions between bands has local peaks of 7.6 at 1.6 eV, 16 at 3.3 eV and 18 at 4.6 eV. It is already over 1 at 0.3 eV, the lowest energy that is looked at, so no onset is given. But it falls under 1 higher up. Counting only energies below 5 eV, it stays there longest from 0.41 eV, and that stretch ends at 1.22 eV.", "At 633 nm, depending on the polarisation, it reflects 32% across c and 28% along c, a contrast of 4 points.", "The absorption of a small sphere of it in water has no strong, clear peak between 0.5 and 5 eV, but rises to 51 μm² per μm³ by 5 eV. The sphere's plasmon needs ε₁ near −3.5 and a small ε₂.", "From 4.61 eV to 4.68 eV, ε₁ is negative for one polarisation and positive for another. But to count as hyperbolic it has to be larger in size than ε₂ in both, and no such range is 0.05 eV wide. Within that stretch it comes nearest at 4.65 eV, where ε is −1.4 + 16i across c and 1.8 + 22i along c.", "The remaining notes are on the crystal's structure and ground state.", "The crystal lies 67 meV per atom above another structure of this formula, one from our own calculations in space group R-3m too but with its atoms arranged differently.", "The ground state's bands, in r²SCAN, touch or overlap only slightly, and that functional can close a real gap."]}, "run_times": {"this_property": ["r²SCAN single point with independent-particle optics (8 atoms, 432 k-points, 96 bands, k·p interpolation between the k-points): 84 s on 4 vCPUs (Intel Xeon)."]}}